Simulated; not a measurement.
{"title": "The residual resistivity of RhSi (B20) with a long-range order of 0.75", "composition, at.%": {"Si": 50.0, "Rh": 50.0}, "the perfect crystal": "RhSi (B20), P2_13 (198)", "series": ["The residual resistivity of RhSi (B20) as it loses its order", "The residual resistivity of silicides with a long-range order of about 0.75"], "method": "The Kubo–Greenwood formula, summed by our own script on the levels and velocities of plane-wave PAW DFT in VASP 6.6.1, in r²SCAN, PBEsol and LDA, all on structures that PBEsol relaxed at 400 eV on 2×2×2 k-points. Each method has one self-consistent run on each cell, on 8 other inequivalent k-points, at 400 eV, with a Gaussian smearing of 0.1 eV and the PBE PAW datasets Si and Rh. The runs have no spin, and no moments were tried. A periodic cell conducts perfectly by itself, so each one's conductivity, as a mean over directions, was summed with an added scattering rate η of 0.1 to 0.5 eV (a Lorentzian's half width), and fitted to 1/(ρ + aη) + cη. The result is the cells' mean ρ, and the extrapolation is our own. The atoms are at rest, so it leaves out phonons, as well as grain boundaries, surfaces, spin–orbit coupling and localisation beyond the cell.", "structures found by": "Three supercells of different shapes each had 96 Si and 96 Rh sites. In each, 12 random atoms of each element swapped places. The long-range order is 1 less the shares of each element's sites that hold the other, so that 0 is random. Each cell was shaken and relaxed on the learned potential PET-MAD, and PBEsol then relaxed its atoms and its cell. The disorder is frozen in, and wasn't annealed. We didn't calculate whether the crystal would hold so much, or would hold it in this form, so a real film may instead have other defects, clusters or a second phase.", "our tests": "We compared about 680 of our results with about 3 defects for each 100 sites, in PBEsol, with the dilute limit by another method and program, which they needn't match exactly. In hosts with ample carriers, about 530 defects with no spin gave a median of 0.99 times that limit, with four fifths between 0.78 and 1.22 times, and all between 0.3 and 2.5. Another 70 weak scatterers, whose limit is under 5 µΩ·cm, gave 0.8 to 2.3 times, and 34 that were run with spin 0.2 to 1.9. In semimetals and other hosts with few carriers, 46 gave 0.1 to 3.3 times. That leaves out the cases that we call unresolved and ten whose guests lay in another place, and no larger amount was compared. The functionals share these errors, so their spread is no bound on them.", "lab check": "This method narrowly passed its lab check on crystals. r²SCAN (or PBEsol, for three with moments) was off by a factor of 1.32 on average, where our limit for passing is 1.35, against the measured residual resistivities of 21 crystals with 2 to 26% of vacancies or solutes. It gave 0.6 to 1.3 times the measured value, but 3.5 times for one nitride whose perfect crystal is unstable. It put in the right order all ten pairs that differ only in amount, and whose measured values differ by over 20%. None had interstitials or exchanged atoms, and none was of NiAl, TiN, Ru, Mo, Rh or Ir.", "doubts": ["Some of these results are doubtful; see the notes after them."], "results": {"r²SCAN": {"the residual resistivity, in µΩ·cm": 323, "the same from each cell alone, µΩ·cm": [317, 342, 310], "the same from η of 0.2 to 0.6 eV, µΩ·cm": 319, "the same for the perfect crystal, which should give zero, µΩ·cm": 49.9, "states at the Fermi level, per eV and atom": 0.3, "the perfect crystal's states there": 0.13, "energy over the perfect crystal, eV per atom": 0.182}, "PBEsol": {"the residual resistivity, in µΩ·cm": 313, "the same from each cell alone, µΩ·cm": [307, 332, 301], "the same from η of 0.2 to 0.6 eV, µΩ·cm": 309, "the same for the perfect crystal, which should give zero, µΩ·cm": 55.9, "states at the Fermi level, per eV and atom": 0.33, "the perfect crystal's states there": 0.14, "energy over the perfect crystal, eV per atom": 0.198}, "LDA": {"the residual resistivity, in µΩ·cm": 311, "the same from each cell alone, µΩ·cm": [305, 330, 298], "the same from η of 0.2 to 0.6 eV, µΩ·cm": 307, "the same for the perfect crystal, which should give zero, µΩ·cm": 54.3, "states at the Fermi level, per eV and atom": 0.33, "the perfect crystal's states there": 0.14, "energy over the perfect crystal, eV per atom": 0.197}}, "the methods' range, as % of their mean": 4, "each element's rough share of the states at the Fermi level within the atoms' spheres, in r²SCAN, %": {"Si": 12, "Rh": 88}, "the relaxed cells, in PBEsol": {"density, g/cm³": 8.04, "the perfect crystal's density, g/cm³": 8.51, "swelling over the perfect crystal with as many sites, % by volume (unsure by 0.5 points or more)": 5.8, "the largest principal strain of any cell against the perfect crystal, at equal volumes, % (unsure by up to 2 points)": 2.5, "rms move of the atoms from their sites, Å": 0.6, "shortest and typical distance from an atom of the first element to the nearest of the second, Å": {"Rh–Rh": [2.57, 2.78], "Rh–Si": [2.23, 2.36], "Si–Si": [2.37, 2.63]}}, "the first cell": {"vectors, Å": [[-0.06, -9.502, -9.63], [-0.093, -9.399, 9.525], [-14.333, -0.115, 0.025]], "atoms, Å": [["Si", -8.59, -12.58, 2.82], ["Si", -7.77, -11.13, 0.4], ["Si", -6.67, -13.61, 1.56], ["Si", -5.99, -10.03, 4.52], ["Si", -5.59, -11.04, 1.62], ["Si", -8.92, -7.76, -1.64], ["Si", -6.83, -8.02, -3.18], ["Si", -5.66, -5.41, -0.63], ["Si", -7.88, -6.33, 0.88], ["Si", -6.74, -8.48, 1.64], ["Si", -5.45, -5.51, 4.08], ["Si", -8.74, -7.9, 7.89], ["Si", -7.52, -6.76, 5.77], ["Si", -5.63, -14.85, -0.87], ["Si", -8.98, -3.16, -1.25], ["Si", -8.63, -10.75, 4.98], ["Si", -5.89, -10.39, 8.54], ["Si", -8.77, -12.71, -6.39], ["Si", -8.0, -1.71, 0.84], ["Si", -6.33, -4.03, 1.69], ["Si", -8.78, -12.67, -2.04], ["Si", -7.29, -10.59, -4.28], ["Si", -6.4, -13.56, -3.23], ["Si", -5.56, -10.11, -1.13], ["Si", -8.84, -8.11, -6.47], ["Si", -8.02, -15.74, 0.57], ["Si", -6.34, -8.99, -7.9], ["Si", -6.1, -4.35, -3.8], ["Si", -7.34, -15.27, 3.25], ["Si", -3.93, -12.33, 3.14], ["Si", -3.09, -10.99, 0.52], ["Si", -1.93, -15.07, 0.45], ["Si", -0.61, -10.08, 3.89], ["Si", -1.26, -11.97, 1.94], ["Si", -4.08, -7.89, -1.41], ["Si", -3.19, -6.82, -3.59], ["Si", -0.7, -5.59, -0.79], ["Si", -3.97, -7.91, 3.05], ["Si", -3.12, -6.3, 0.82], ["Si", -1.37, -8.77, 1.53], ["Si", -0.84, -5.46, 3.99], ["Si", -4.53, -8.45, 7.56], ["Si", -3.08, -6.3, 5.53], ["Si", -1.71, -8.39, 6.47], ["Si", -3.82, -3.26, -1.6], ["Si", -3.31, -10.99, 5.41], ["Si", -1.59, -4.64, -3.61], ["Si", -0.66, -0.84, -0.58], ["Si", -0.73, -10.98, 6.33], ["Si", -4.12, -12.44, -6.36], ["Si", -3.16, -1.76, 0.82], ["Si", -1.68, -4.04, 1.65], ["Si", -0.56, -10.47, -5.53], ["Si", -3.98, -12.6, -1.52], ["Si", -3.3, -10.85, -4.23], ["Si", -1.67, -13.49, -3.25], ["Si", -4.22, -8.31, -5.99], ["Si", -3.94, -16.42, -0.24], ["Si", -1.2, -8.96, -7.91], ["Si", -3.92, -14.79, 2.83], ["Si", -0.56, -14.01, 3.25], ["Si", -12.73, -10.94, 0.26], ["Si", -10.18, -11.3, 1.14], ["Si", -12.04, -12.84, 4.05], ["Si", -13.05, -10.81, 2.63], ["Si", -0.59, -9.0, -2.22], ["Si", -12.71, -6.4, -3.83], ["Si", -11.23, -8.61, -3.2], ["Si", -10.39, -5.42, -0.84], ["Si", -13.59, -7.86, 3.22], ["Si", -12.91, -6.47, 0.6], ["Si", -11.0, -8.92, 1.87], ["Si", -9.61, -6.42, 4.45], ["Si", -10.5, -6.23, 1.6], ["Si", -13.69, -17.18, -1.88], ["Si", -12.63, -6.45, 5.46], ["Si", -11.33, -8.67, 6.58], ["Si", -10.26, -14.86, -0.73], ["Si", -12.28, -14.31, -2.22], ["Si", -13.64, -3.1, -1.46], ["Si", -12.47, -10.86, 5.43], ["Si", -11.33, -3.88, -2.94], ["Si", -10.39, -0.76, -0.57], ["Si", -13.7, -3.39, 3.08], ["Si", -12.72, -1.61, 0.9], ["Si", -11.35, -3.8, 1.78], ["Si", -10.28, -10.18, -5.51], ["Si", -11.18, -13.57, -5.06], ["Si", -14.1, -12.69, -1.14], ["Si", -12.49, -11.9, -3.08], ["Si", -10.3, -10.16, -1.26], ["Si", -14.24, -7.48, -5.5], ["Si", -12.4, -15.19, 1.07], ["Si", -11.11, -8.69, -7.86], ["Si", -9.97, -5.83, -5.53], ["Si", -13.46, -17.82, 0.42], ["Rh", -6.27, -12.23, 3.78], ["Rh", -7.83, -10.27, 2.75], ["Rh", -8.77, -13.34, 0.37], ["Rh", -7.87, -5.92, -4.11], ["Rh", -5.36, -6.25, -2.74], ["Rh", -6.53, -7.81, -0.69], ["Rh", -8.05, -5.5, -1.38], ["Rh", -8.94, -8.73, -4.04], ["Rh", -9.04, -7.66, 2.58], ["Rh", -5.38, -6.42, 1.65], ["Rh", -6.35, -7.76, 3.9], ["Rh", -7.63, -5.39, 3.05], ["Rh", -9.0, -9.19, 0.39], ["Rh", -6.5, -8.91, 6.47], ["Rh", -5.34, -15.84, -3.1], ["Rh", -6.7, -17.28, -0.57], ["Rh", -7.9, -14.98, -1.87], ["Rh", -9.15, -8.56, 5.6], ["Rh", -7.85, -12.4, 6.36], ["Rh", -5.26, -11.5, 6.49], ["Rh", -6.61, -3.18, -0.55], ["Rh", -8.22, -10.26, 8.07], ["Rh", -9.82, -13.12, 4.81], ["Rh", -5.27, -10.41, -5.63], ["Rh", -5.55, -1.82, 1.6], ["Rh", -6.58, -12.73, -5.42], ["Rh", -8.04, -10.38, -6.55], ["Rh", -9.11, -4.15, 0.95], ["Rh", -5.33, -11.39, -3.09], ["Rh", -6.41, -12.55, -0.88], ["Rh", -7.83, -10.27, -1.96], ["Rh", -9.01, -13.83, -4.28], ["Rh", -5.66, -15.81, 1.54], ["Rh", -6.61, -7.98, -5.64], ["Rh", -8.97, -8.89, -8.89], ["Rh", -1.72, -12.19, 4.29], ["Rh", -2.8, -10.13, 2.86], ["Rh", -4.43, -13.18, 0.97], ["Rh", -1.87, -8.92, -4.22], ["Rh", -0.57, -6.71, -3.0], ["Rh", -1.92, -7.79, -0.49], ["Rh", -2.89, -5.39, -1.69], ["Rh", -4.58, -8.71, -3.66], ["Rh", -0.67, -6.37, 1.69], ["Rh", -1.61, -7.78, 3.99], ["Rh", -3.11, -5.44, 3.11], ["Rh", -4.42, -9.06, 0.79], ["Rh", -13.98, -15.04, -0.69], ["Rh", -0.67, -6.25, 6.31], ["Rh", -1.45, -17.37, -0.65], ["Rh", -3.12, -14.8, -1.77], ["Rh", -3.91, -8.74, 5.28], ["Rh", -1.64, -3.07, -0.58], ["Rh", -2.74, -10.19, 7.6], ["Rh", -3.95, -13.74, 5.06], ["Rh", -0.64, -1.78, 1.7], ["Rh", -1.76, -12.55, -5.54], ["Rh", -2.82, -10.16, -6.69], ["Rh", -4.05, -4.07, 0.7], ["Rh", -0.71, -10.43, -0.34], ["Rh", -0.54, -11.37, -3.08], ["Rh", -1.89, -12.89, -0.19], ["Rh", -3.16, -10.21, -1.76], ["Rh", -4.06, -13.58, -4.2], ["Rh", -1.98, -6.26, -5.45], ["Rh", -0.3, -16.13, 1.76], ["Rh", -3.01, -16.8, 1.8], ["Rh", -4.31, -9.27, -9.35], ["Rh", -10.85, -13.34, 2.16], ["Rh", -10.77, -10.76, 3.53], ["Rh", -13.52, -12.93, 1.23], ["Rh", -10.41, -6.33, -3.09], ["Rh", -11.16, -7.65, -0.41], ["Rh", -12.76, -5.41, -1.66], ["Rh", -13.4, -9.14, -4.21], ["Rh", -11.44, -7.97, 4.17], ["Rh", -12.4, -5.55, 2.99], ["Rh", -13.32, -8.85, 1.09], ["Rh", -10.56, -15.87, -2.88], ["Rh", -11.52, -17.07, -0.6], ["Rh", -13.77, -8.93, 5.62], ["Rh", -10.48, -11.0, 6.63], ["Rh", -11.31, -3.07, -0.58], ["Rh", -12.8, -9.99, 8.16], ["Rh", -13.76, -13.1, 5.7], ["Rh", -10.47, -11.15, -7.78], ["Rh", -13.23, -9.43, -7.0], ["Rh", -13.64, -4.15, 0.79], ["Rh", -12.23, -11.49, -5.39], ["Rh", -10.23, -11.28, -3.31], ["Rh", -11.27, -12.49, -0.81], ["Rh", -12.59, -9.92, -1.79], ["Rh", -13.57, -13.75, -4.37], ["Rh", -10.09, -15.91, 1.68], ["Rh", -11.19, -7.88, -5.54], ["Rh", -12.78, -14.97, 3.44]]}, "notes_on_the_results": {"doubts": ["Above about 300 µΩ·cm, localisation and the functionals' too small gaps matter, so the true value may be far higher.", "The perfect crystal should give zero, but gives 50 µΩ·cm in r²SCAN, 56 µΩ·cm in PBEsol and 54 µΩ·cm in LDA, as the fit can take low transitions between a crystal's own bands for scattering. But these cells' spectrum in PBEsol is flat on average up to 0.3 eV, and each method's value is within 10% of what its lowest 0.05 eV gives with no fit, so the fit probably doesn't err so here.", "The perfect crystal has few or slow carriers, which so few k-points sample poorly, so with few or weak defects the value may be off severalfold.", "In the relaxation up to 22% of a cell's atoms on sites moved by over 0.6 Å, so the lattice has partly rebuilt itself, and the name says only how it began.", "A relaxation stopped early, with forces of up to 0.14 eV/Å and pressures of up to 0.1 GPa."]}, "run_times": ["relaxations with the learned potential PET-MAD, and not DFT, 4 runs (192 atoms): 40 to 334 s each on 4 vCPUs (AMD EPYC, Intel Xeon).", "PBEsol relaxation, in VASP, 9 runs (192 atoms): 723 to 6,198 s each on 32 vCPUs (AMD EPYC, Intel Xeon).", "r²SCAN single point with optical matrix elements, in VASP, 6 runs (192 atoms): 1,484 to 2,954 s each on 32 vCPUs (AMD EPYC).", "PBEsol single point with optical matrix elements, in VASP, 6 runs (192 atoms): 825 to 1,545 s each on 32 vCPUs (AMD EPYC, Intel Xeon).", "LDA single point with optical matrix elements, in VASP, 6 runs (192 atoms): 865 to 1,627 s each on 32 vCPUs (AMD EPYC, Intel Xeon)."]}